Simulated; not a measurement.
{"formula": "Ag3Mn3TiS8", "space_group": "R-3m", "property": "phonon spectrum", "method": {"name": "harmonic phonons by finite displacements in r²SCAN", "program": "The DFT code for the forces and phonopy 4.13 for the interpolation, with our own scripts for the force constants and sums", "known_error": "In our tests on crystals that r²SCAN makes magnetic metals, the highest optical frequency at Γ, without any longitudinal shift, was typically 4% from the measured one and at worst 19% (12 crystals), but it gave a stable ferromagnet (hcp Co) a large imaginary mode in two programs."}, "notes": ["The force constants are from frozen waves at 4 distinct wavevectors, on a superlattice that is at least 14 Å across. The softest waves were calculated again with more k-points.", "The electrons are smeared by 0.15 eV, which weakens any anomaly that comes from the Fermi surface.", "The sums over the modes are given whether or not the crystal survives to each temperature, and leave out anharmonicity, thermal expansion, the electrons' part and the spins' part.", "The k-points can move a metal's low modes far: in our tests a denser mesh raised one by half in one metal, and made a large imaginary one real in another.", "An instability that the Fermi surface causes between the calculated wavevectors could be missed, as could a weak one to a uniform strain.", "The Debye temperature is that of a Debye spectrum with the same mean frequency, and can lie far from the usual one, which rests on the sound waves.", "The dispersion's lines are in the reciprocal axes of the conventional cell, and run from Γ up to the wave that doubles the primitive cell. A point with * is interpolated, which is least sure for the lowest branches, and can make a real mode imaginary.", "Wavevectors q are in the reciprocal axes of the conventional cell.", "The remaining notes are on the crystal's structure and ground state.", "Without a U, r²SCAN can turn an insulating sulfide or selenide with moments into a metal, as r²SCAN did GaV₄S₈ in our tests, though most such metals had no gap in HSE06 either.", "r²SCAN can give a metal moments that are too large, or that the real one lacks, and can choose the wrong order."], "values": {"has_imaginary_modes": false, "highest_frequency_cm-1": 312, "optical_frequencies_at_gamma_cm-1": [40, 44, 44, 58, 61, 61, 72, 72, 74, 101, 101, 108, 116, 116, 119, 122, 129, 129, 136, 136, 143, 174, 174, 186, 215, 215, 231, 231, 236, 236, 242, 262, 262, 266, 267, 276, 276, 286, 293, 306, 306, 309], "frequencies_at_zone_boundary_cm-1": {"q = (0, 0, 3/2)": [28, 28, 44, 54, 54, 61, 61, 73, 77, 83, 83, 94, 94, 95, 103, 115, 125, 125, 161, 161, 164, 164, 170, 182, 188, 188, 205, 213, 213, 224, 224, 233, 241, 241, 245, 253, 262, 262, 277, 277, 280, 286, 286, 301, 307], "q = (0, 1/2, 1)": [30, 37, 40, 42, 49, 58, 61, 68, 69, 72, 75, 105, 109, 110, 118, 119, 119, 120, 132, 145, 146, 148, 157, 159, 163, 165, 180, 221, 229, 229, 230, 236, 237, 241, 242, 254, 261, 262, 273, 276, 287, 290, 291, 292, 298], "q = (1/2, 0, 1/2)": [31, 46, 48, 49, 54, 63, 63, 64, 70, 77, 81, 93, 96, 96, 107, 119, 142, 150, 154, 157, 167, 170, 171, 172, 188, 197, 200, 218, 219, 227, 229, 230, 234, 238, 242, 245, 248, 251, 264, 278, 282, 292, 293, 300, 306]}, "dispersion_cm-1": {"(ζ, 0, 0)": {"ζ = 0": [0, 0, 0, 40, 44, 44, 58, 61, 61, 72, 72, 74, 101, 101, 108, 116, 116, 119, 122, 129, 129, 136, 136, 143, 174, 174, 186, 215, 215, 231, 231, 236, 236, 242, 262, 262, 266, 267, 277, 277, 286, 293, 306, 306, 309], "ζ = 3/4*": [40, 42, 44, 51, 52, 55, 62, 69, 73, 77, 78, 84, 95, 96, 108, 115, 124, 130, 155, 159, 163, 166, 172, 173, 180, 185, 190, 205, 212, 220, 226, 229, 236, 242, 250, 259, 266, 267, 268, 274, 278, 290, 290, 298, 308], "ζ = 3/2": [30, 37, 40, 42, 49, 58, 61, 68, 69, 72, 75, 105, 109, 110, 118, 119, 119, 120, 132, 145, 146, 148, 157, 159, 163, 165, 180, 221, 229, 229, 230, 236, 237, 241, 242, 254, 261, 262, 273, 276, 287, 290, 291, 292, 298]}, "(ζ, ζ, 0)": {"ζ = 0": [0, 0, 0, 40, 44, 44, 58, 61, 61, 72, 72, 74, 101, 101, 108, 116, 116, 119, 122, 129, 129, 136, 136, 143, 174, 174, 186, 215, 215, 231, 231, 236, 236, 242, 262, 262, 266, 267, 277, 277, 286, 293, 306, 306, 309], "ζ = 1/3*": [30, 41, 43, 47, 50, 61, 62, 73, 75, 79, 83, 94, 98, 106, 108, 120, 137, 139, 148, 157, 162, 166, 169, 175, 181, 181, 186, 189, 201, 203, 232, 233, 242, 247, 248, 254, 262, 265, 269, 277, 282, 287, 291, 296, 299], "ζ = 1/2": [30, 37, 40, 42, 49, 58, 61, 68, 69, 72, 75, 105, 109, 110, 118, 119, 119, 120, 132, 145, 146, 148, 157, 159, 163, 165, 180, 221, 229, 229, 230, 236, 237, 241, 242, 254, 261, 262, 273, 276, 287, 290, 291, 292, 298]}, "(0, 0, ζ)": {"ζ = 0": [0, 0, 0, 40, 44, 44, 58, 61, 61, 72, 72, 74, 101, 101, 108, 116, 116, 119, 122, 129, 129, 136, 136, 143, 174, 174, 186, 215, 215, 231, 231, 236, 236, 242, 262, 262, 266, 267, 277, 277, 286, 293, 306, 306, 309], "ζ = 3/4*": [17, 17, 42, 53, 53, 55, 59, 59, 67, 76, 76, 77, 95, 95, 116, 117, 126, 126, 145, 145, 146, 154, 154, 163, 173, 173, 188, 215, 215, 231, 231, 235, 235, 239, 255, 262, 262, 266, 277, 277, 283, 297, 297, 297, 308], "ζ = 3/2": [28, 28, 44, 54, 54, 61, 61, 73, 77, 83, 83, 94, 94, 95, 103, 115, 125, 125, 161, 161, 164, 164, 170, 182, 188, 188, 205, 213, 213, 224, 224, 233, 241, 241, 245, 253, 262, 262, 277, 277, 280, 286, 286, 301, 307]}}, "density_of_states": {"bin_width_cm-1": 20, "percent_of_modes": [0, 3, 10, 10, 5, 7, 5, 6, 8, 6, 5, 8, 7, 8, 8, 2]}, "mean_frequency_cm-1": 167, "mean_frequency_by_element_cm-1": {"Ag": 68, "Mn": 174, "Ti": 140, "S": 205}, "debye_temperature_of_the_mean_frequency_K": 321, "widest_gap_cm-1": 0, "zero_point_energy_meV_per_atom": 31.1, "vibrational_free_energy_meV_per_atom": {"50 K": 30, "100 K": 25, "200 K": 4, "298 K": -27, "600 K": -167, "1000 K": -412}, "vibrational_entropy_J_per_K_mol_atoms": {"50 K": 5.1, "100 K": 13.2, "200 K": 26.4, "298 K": 35.4, "600 K": 52.3, "1000 K": 64.9}, "isochoric_heat_capacity_J_per_K_mol_atoms": {"50 K": 8.0, "100 K": 15.7, "200 K": 21.7, "298 K": 23.4, "600 K": 24.5, "1000 K": 24.8}, "isochoric_specific_heat_at_298_K_J_per_g_K": 0.442, "mean_on_site_force_constant_N_per_m": {"Ag": 36, "Mn": 113, "Ti": 78, "S": 89}, "rms_displacement_along_one_axis_at_298_K_Å": {"Ag": 0.151, "Mn": 0.106, "Ti": 0.175, "S": 0.121}, "rms_displacement_along_one_axis_at_0_K_Å": {"Ag": 0.052, "Mn": 0.047, "Ti": 0.064, "S": 0.057}, "rms_displacement_by_axis_at_298_K_Å": {"Ag": {"c": 0.12, "perpendicular to c": 0.165}, "Mn": {"c": 0.12, "perpendicular to c": 0.098}, "Ti": {"c": 0.232, "perpendicular to c": 0.137}, "S": {"c": 0.13, "perpendicular to c": 0.116}}}, "structure": {"cell": {"a": 7.093, "c": 19.056}, "sites": [["Ag", "9d", 0.5, 0, 0.5], ["Mn", "9e", 0.5, 0, 0], ["Ti", "3a", 0, 0, 0], ["S", "6c", 0, 0, 0.2575], ["S", "18h", 0.1668, 0.8332, 0.5957]], "relaxed_in": "r²SCAN", "starting_structure": "a calculated one from the Alexandria database"}, "ground_state": {"method": "r²SCAN", "program": "dft", "energy_above_hull_meV_per_atom": 23, "magnetic_order": "ferromagnetic"}, "notes_on_the_results": {"notes": ["The zone's boundary is listed only where a wave doubles the cell. The softest mode there has 52% of its kinetic energy on S, 29% on Mn and 20% on Ti, and moves the atoms mostly perpendicular to c. Ti moves furthest.", "The spectrum has no gap wider than 6 cm⁻¹.", "The forces are those of its calculated ferromagnetic order at 0 K."]}, "run_times": {"this_property": ["r²SCAN single point, 84 runs (spin-polarised): from 25 s (15 atoms, 200 k-points) to 12 min (30 atoms, 256 k-points) on 16 vCPUs, summing to 6.4 h.", "phonopy, phonon spectrum and thermal properties from given force constants (15 atoms): 2 s on 4 vCPUs (AMD EPYC).", "phonopy, phonon density of states from given force constants (15 atoms): 2 s on 4 vCPUs (AMD EPYC).", "phonopy, phonon dispersion from given force constants (15 atoms): 1 s on 4 vCPUs (AMD EPYC).", "Together these used 103 vCPU-hours."]}}